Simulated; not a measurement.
{"formula": "KHgMnBr5", "space_group": "C2/c", "property": "effective masses", "method": {"name": "r²SCAN+U+rVV10 without spin–orbit coupling or phonons, as the bare bands' conductivity masses, averaged over each edge's carriers at 300 K", "program": "The DFT code and BoltzTraP2 26.3.1"}, "notes": ["A carrier's mass is the harmonic mean over directions.", "The distance to the next band is the least at one k-point, among the states within 0.1 eV of the edge.", "Spin–orbit coupling on its heavy atoms can change the masses markedly.", "The moments are held in their order, which a real crystal may have lost at 300 K. Another order, even of nearly the same energy, can halve or double a heavy mass.", "These masses can depend strongly on the U, and with the same U two codes differed by a quarter in one of our tests. Real carriers in such a crystal may hop as small polarons, which are left out.", "The remaining notes are on the crystal's structure and ground state.", "In our tests on five chlorides and bromides, the gap in r²SCAN with a U was up to 1.5 eV too narrow.", "r²SCAN+U+rVV10 can choose the wrong magnetic order, or give one to a crystal that really has none."], "caution": "Some of these results are doubtful; see the notes after them.", "structure": {"cell": {"a": 9.24, "b": 12.504, "c": 9.556, "beta": 111.1}, "sites": [["K", "4e", 0, 0.3576, 0.25], ["Hg", "4a", 0, 0, 0], ["Mn", "4e", 0, 0.6826, 0.25], ["Br", "4e", 0, 0.0907, 0.25], ["Br", "8f", 0.1338, 0.2045, 0.618], ["Br", "8f", 0.1786, 0.4318, 0.9573]], "relaxed_in": "r²SCAN+U+rVV10 (U = 1.7 eV on Mn)", "starting_structure": "a calculated one from the Alexandria database"}, "values": {"electron_mass_mₑ": 0.6, "electron_masses_by_direction_mₑ": {"at 11° from [10−1]": 0.46, "along b": 0.69, "at 13° from [101]": 0.74}, "electron_density_of_states_mass_mₑ": 0.58, "effective_density_of_conduction_states_at_300_K_per_cm3": 1.1e+19, "distance_to_the_next_conduction_band_of_its_spin_eV": 0.35, "hole_mass_mₑ": 6.3, "hole_masses_by_direction_mₑ": {"along [101]": 4.3, "along [10−1]": 5.3, "along b": 19}, "hole_density_of_states_mass_mₑ": 7.2, "effective_density_of_valence_states_at_300_K_per_cm3": 4.8e+20, "distance_to_the_next_valence_band_of_its_spin_eV": 0.0}, "ground_state": {"method": "r²SCAN+U+rVV10", "program": "dft", "energy_above_hull_meV_per_atom": 62, "magnetic_order": "antiferromagnetic"}, "notes_on_the_results": {"notes": ["The magnetic cell is twice as large as the crystal's primitive cell. That folds the bands, so the next band can be the same one, brought from another wavevector."], "on_the_method": {"known_error": "We have no test on magnets or on bands as narrow as its holes', whose masses depend strongly on the functional and the U, and whose real carriers often hop as small polarons."}}, "run_times": {"this_property": ["r²SCAN+U+rVV10 single point with band energies, 7 runs (32 atoms, 48 k-points, spin-polarised): from 76 s (bands at 22 k-points) to 9.2 min (bands at 160 k-points) on 16 vCPUs, summing to 38 min.", "BoltzTraP2, band interpolation and Boltzmann transport (32 atoms, 24 bands, 406 irreducible k-points): 5 s on 4 vCPUs (Intel Xeon).", "Together these used 10 vCPU-hours."]}}